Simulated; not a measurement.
{"formula": "YBi2MnO6", "space_group": "P1", "property": "band gap and magnetic moments under pressure", "method": {"name": "r²SCAN+U (U = 1.7 eV on Mn), from cells of slightly less and more volume with the shape and atoms relaxed, at 0 K", "program": "dft", "known_error": "In our tests of r²SCAN on nine mostly stiff crystals without moments, the gap's dE/d ln V was on average 1.0 eV from the measured one and its dE/dP 7 meV per GPa, though a soft crystal's error per GPa can be many times that, and those tests say nothing of a magnet's slopes."}, "notes": ["The slopes leave out spin–orbit coupling, which can change them.", "The remaining notes are on the crystal's structure and ground state.", "In our tests on oxides, the gap in r²SCAN with a U missed measured ones by 0.5 eV on average, and was about as often too wide as too narrow.", "r²SCAN+U can choose the wrong magnetic order, or give one to a crystal that really has none."], "caution": "The crystal's structure or ground state is in some doubt; see the notes after the results.", "values": {"gap_slope_with_pressure_meV_per_GPa": -59.5, "gap_slope_with_log_volume_eV": 3.69, "least_direct_gap_slope_with_log_volume_eV": 3.31, "log_moment_slope_with_log_volume": 0.1, "hydrostatic_bulk_modulus_GPa": 61.9}, "structure": {"cell": {"a": 5.543, "b": 5.789, "c": 6.037, "alpha": 118.32, "beta": 117.33, "gamma": 90.26}, "sites": [["Y", "1a", 0, 0, 0], ["Bi", "1a", 0.2503, 0.829, 0.549], ["Bi", "1a", 0.7973, 0.3465, 0.5756], ["Mn", "1a", 0.4947, 0.465, 0.9579], ["O", "1a", 0.1418, 0.157, 0.46], ["O", "1a", 0.1974, 0.6372, 0.9675], ["O", "1a", 0.3363, 0.1717, 0.9736], ["O", "1a", 0.6321, 0.6754, 0.8476], ["O", "1a", 0.7343, 0.2431, 0.8763], ["O", "1a", 0.8411, 0.6943, 0.4867]], "relaxed_in": "r²SCAN+U (U = 1.7 eV on Mn)", "starting_structure": "a calculated one from the Alexandria database"}, "ground_state": {"method": "r²SCAN+U", "program": "dft", "energy_above_hull_meV_per_atom": 90, "band_gap_eV": 1.94, "band_gap_with_spin_orbit_eV": 1.88, "magnetic_order": "ferromagnetic", "kind_of_order_is_decided_in_this_method": false}, "notes_on_the_results": {"notes": ["With 2% less and more volume (steps of 0.02 in ln V), and the shape and atoms relaxed, in the same magnetic order, the pressure changes by +1.37 and −1.11 GPa, which is a bulk modulus of 61.9 GPa. Each 1% of volume changes a by 0.12%, b by 0.24% and c by 0.25%, and the angles too.", "The r²SCAN+U gap changes by −77 meV when squeezed and by +71 meV when stretched, so dE/d ln V is 3.69 eV and dE/dP is −59.5 meV per GPa.", "The least direct gap changes by −66 meV when squeezed and by +66 meV when stretched, so its dE/d ln V is 3.31 eV and its dE/dP is −53.4 meV per GPa.", "The integral of the spin density's size, which is 0.43 μB per atom, changes by −0.21% when squeezed and by +0.18% when stretched, so d ln m/d ln V is 0.10. The net moment doesn't change.", "The remaining notes are on the crystal's structure and ground state.", "The magnetic order is undecided, since the lowest states are too close to rank with confidence.", "The gap depends on the order: in r²SCAN+U and on the same k-points, another state, with opposed spins and no net moment, has a gap that is 0.08 eV wider."]}, "run_times": {"this_property": ["r²SCAN+U relaxation in a fixed cell, 11 runs (10 atoms, 294 k-points, spin-polarised): from 46 s (3 steps) to 87 s (6 steps) on 16 vCPUs, summing to 12 min.", "r²SCAN+U single point with band energies, 3 runs (10 atoms, 294 k-points, spin-polarised): from 26 s (bands at 129 k-points) to 30 s (bands at 109 k-points) on 16 vCPUs (AMD EPYC), summing to 86 s.", "Together these used 3.6 vCPU-hours."]}}